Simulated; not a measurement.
{"formula": "Li2NiCl4", "space_group": "Cmmm", "property": "relaxed structure and formation energy", "method": {"name": "r²SCAN+U (U = 2.4 eV on Ni)", "program": "dft", "known_error": "On oxides and halides with a U in our tests, it missed measured formation enthalpies by 0.03 eV per atom and volumes by 1% on average. Its competing phases and elements may have used any of our builds. Put on one zero, their energies agreed within 0.13 meV per atom in nine of ten, but about one magnetic run in fifty ended in another state."}, "notes": ["A learned potential took the relaxation's first steps, and DFT finished it. No distortion of lower symmetry was looked for, except any that an order of spins or orbitals brings, so the crystal may be unstable against one.", "The hull is built from a list of measured and predicted phases of these elements, in the same method. Most of those were relaxed by a learned potential and then loosely by DFT, which in a few left the potential's cell as it was.", "The energies of the metals with a U, and of O₂, F₂ and Cl₂, each have a shift that is fitted to measured formation enthalpies.", "A label such as Cl1 counts that element's sites, in the structure's order.", "The formation energy is relative to bcc Li, Ni's fitted energy and Cl₂'s fitted energy.", "Its gap is called direct or indirect in the zone of the magnetic cell, which is twice as large as the crystal's primitive cell and folds its bands.", "In our tests on five chlorides and bromides, the gap in r²SCAN with a U was up to 1.5 eV too narrow.", "r²SCAN+U can choose the wrong magnetic order, or give one to a crystal that really has none."], "values": {"formation_energy_eV_per_atom": -1.625, "energy_above_hull_meV_per_atom": 0, "band_gap_eV": 3.38, "gap_is_direct": false, "least_direct_gap_eV": 3.48, "density_g_per_cm3": 2.72, "volume_Å3_per_atom": 18.71, "magnetic_order": "antiferromagnetic", "kind_of_order_is_decided_in_this_method": true, "net_moment_μB_per_formula_unit": 0.0, "dimensions_of_bonding": 3, "is_polar": false, "nearest_neighbours_Å": {"Ni–Cl": 2.42, "Li–Cl": 2.54}, "neighbours": {"Li": "6 Cl (4 at 2.54 and 2 at 2.56 Å) [LiCl₆ octahedron, angles 85 to 95°]", "Ni": "6 Cl (2 at 2.42 and 4 at 2.43 Å) [NiCl₆ octahedron, angles 86 to 94°]", "Cl1": "2 Ni at 2.43 Å and 2 Li at 2.56 Å", "Cl2": "1 Ni at 2.42 Å and 4 Li at 2.54 Å"}, "shortest_distances_of_other_pairs_Å": {"Li–Li": 3.54, "Ni–Ni": 3.54, "Li–Ni": 3.6}, "lowest_mixture_of_other_formulas": [{"formula": "Li6NiCl8", "space_group": "Fm-3m", "share_of_atoms": 0.714, "formation_energy_eV_per_atom": -1.857, "structure_is_from": "the Materials Project"}, {"formula": "NiCl2", "space_group": "R-3m", "share_of_atoms": 0.286, "formation_energy_eV_per_atom": -1.044, "structure_is_from": "the Materials Project"}], "energy_above_that_mixture_meV_per_atom": 0}, "structure": {"cell": {"a": 7.243, "b": 10.202, "c": 3.545}, "sites": [["Li", "4e", 0.25, 0.25, 0], ["Ni", "2c", 0.5, 0, 0.5], ["Cl", "4g", 0.2709, 0, 0], ["Cl", "4j", 0, 0.263, 0.5]], "relaxed_in": "r²SCAN+U (U = 2.4 eV on Ni)", "before_relaxation": {"source": "a calculated one, made by putting other elements into a structure from the Materials Project or the Crystallography Open Database and relaxing it with the learned potential PET-OMat", "space_group": "Cmmm", "cell": {"a": 7.323, "b": 10.152, "c": 3.559}, "sites": [["Li", "4e", 0.25, 0.25, 0], ["Ni", "2c", 0.5, 0, 0.5], ["Cl", "4g", 0.2759, 0, 0], ["Cl", "4j", 0, 0.2617, 0.5]]}}, "notes_on_the_results": {"notes": ["Through its 6 Cl, Li shares edges with 4 Li and 4 Ni, and corners with 6 Li (Li–Cl–Li 173 to 174°). Through its 6 Cl, Ni shares edges with 8 Li and 2 Ni.", "Another structure of this formula, one built by analogy with a form of Li₂MnCl₄, in space group Imma, lies 14 meV per atom above the crystal.", "The relaxed crystal is itself among the listed phases, one built by analogy.", "Occupations of the d shells' natural orbitals, out of 1 for each spin, with U = 2.4 eV on Ni: Ni, majority 1.00 × 5 and minority 1.00 × 3, 0.17 × 2."]}, "run_times": {"relaxation_and_ground_state": ["r²SCAN+U single point, 14 runs: from 7 s (7 atoms, 80 k-points, spin-polarised, light settings) to 22 s (7 atoms, 288 k-points, spin-polarised) on 4 vCPUs (Intel Xeon), summing to 3.0 min.", "r²SCAN+U single point (14 atoms, 144 k-points, spin-polarised): 6 s on 16 vCPUs (AMD EPYC).", "r²SCAN+U relaxation (7 atoms, 80 k-points, spin-polarised, 6 steps): 17 s on 4 vCPUs (Intel Xeon).", "r²SCAN+U single point with band energies, 2 runs (14 atoms, 144 k-points, spin-polarised): 18 s (bands at 66 k-points) and 20 s (bands at 42 k-points) on 16 vCPUs (Intel Xeon).", "Together these used 25 vCPU-minutes."]}}